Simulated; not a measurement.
{"formula": "Ca2InSn", "space_group": "P2_1/m", "property": "Bader charges", "method": {"name": "r²SCAN, with Bader's analysis of the density", "program": "our DFT code", "known_error": "In our tests on over 100 crystals, our DFT code's and VASP's mean charges of an element differed by 0.01 e in the median, and by about 0.3 e at most, in perchlorates, where our DFT code's match a calculation with all the electrons."}, "notes": ["A Bader charge is not an oxidation state: in a salt it's usually smaller, and in an alloy it also counts how the atoms share the space.", "Our own script averages the atoms' charges, and gives any maximum of the density on a bond between two like atoms of a non-metal or metalloid to those atoms.", "Electrons between the atoms, as in an electride, count as an atom's unless the density has a maximum there.", "The values leave out spin–orbit coupling."], "structure": {"cell": {"a": 6.269, "b": 4.533, "c": 9.1, "beta": 107.78}, "sites": [["Ca", "2e", 0.201, 0.25, 0.4284], ["Ca", "2e", 0.7116, 0.25, 0.9332], ["In", "2e", 0.6239, 0.25, 0.29], ["Sn", "2e", 0.1375, 0.25, 0.7887]], "relaxed_in": "r²SCAN", "starting_structure": "a calculated one from the Alexandria database"}, "values": {"mean_charges_e": {"Ca": 1.37, "In": -1.16, "Sn": -1.58}, "mean_basin_volumes_Å3": {"Ca": 16.5, "In": 43.2, "Sn": 47.0}}, "ground_state": {"method": "r²SCAN", "program": "our DFT code", "energy_above_hull_meV_per_atom": 18, "magnetic_order": "none"}, "run_times": {"this_property": ["Our DFT code, r²SCAN single point with Bader charges (8 atoms, 378 k-points): 10 s on 16 vCPUs (AMD EPYC)."]}}